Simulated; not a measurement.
{"formula": "Co4ZnGa5", "space_group": "P4/mmm", "property": "magnetic ordering temperature, exchange couplings and magnons", "method": {"name": "r²SCAN linear response, with a classical Monte Carlo", "program": "The DFT code and UppASD 6.0.2"}, "notes": ["These values belong to the calculated collinear order, which may well not be the real one, and another order would have others.", "The spins are turned slightly, with all the electrons free to relax, and the energy is mapped on E = −Σ J e·e over pairs of unit vectors, so a positive J favours parallel spins.", "The model leaves out anisotropy, which can hold a collinear order against a small gain.", "The Curie–Weiss temperature is much rougher than an ordering temperature, and can have the wrong sign where couplings compete.", "A coupling's neighbours are the number of such pairs that an atom of its first site has, on average.", "An element's sites are numbered as they come in the structure.", "The remaining notes are on the crystal's structure and ground state.", "r²SCAN puts the magnetic metals Cr, Fe and Co too low in energy beside many of their compounds, so one that has been made can seem unstable, most of all where that element is among its competing phases.", "r²SCAN can give a metal moments that are too large, or that the real one lacks, and can choose the wrong order."], "caution": "Some of these results are doubtful; see the notes after them.", "structure": {"cell": {"a": 2.933, "c": 14.385}, "sites": [["Co", "2g", 0, 0, 0.2079], ["Co", "2g", 0, 0, 0.4039], ["Zn", "1a", 0, 0, 0], ["Ga", "1d", 0.5, 0.5, 0.5], ["Ga", "2h", 0.5, 0.5, 0.1182], ["Ga", "2h", 0.5, 0.5, 0.3084]], "relaxed_in": "r²SCAN", "starting_structure": "a calculated one from the Alexandria database"}, "values": {"neel_temperature_K": null, "mean_field_temperature_K": null, "curie_weiss_temperature_K": 148, "model_keeps_the_order": false, "magnon_bandwidth_meV": null, "mean_spins_with_what_they_induce_μB": {"Co1": 0.78, "Co2": 0.62}, "chief_couplings": [{"pair": "Co2–Co2", "distance_Å": 2.77, "neighbours": 1, "spins": "opposed", "J_meV": 7.4}, {"pair": "Co2–Co2", "distance_Å": 2.93, "neighbours": 4, "spins": "parallel", "J_meV": 4.7}, {"pair": "Co2–Co2", "distance_Å": 4.03, "neighbours": 4, "spins": "opposed", "J_meV": -8.4}, {"pair": "Co2–Co2", "distance_Å": 4.15, "neighbours": 4, "spins": "parallel", "J_meV": -5.5}, {"pair": "Co1–Co2", "distance_Å": 2.82, "neighbours": 1, "spins": "opposed", "J_meV": 15.2}, {"pair": "Co1–Co2", "distance_Å": 4.07, "neighbours": 4, "spins": "opposed", "J_meV": -6.7}, {"pair": "Co1–Co1", "distance_Å": 2.93, "neighbours": 4, "spins": "parallel", "J_meV": 22.5}, {"pair": "Co1–Co1", "distance_Å": 5.98, "neighbours": 1, "spins": "opposed", "J_meV": -8.7}, {"pair": "Co1–Co1", "distance_Å": 6.66, "neighbours": 4, "spins": "opposed", "J_meV": -2.4}]}, "ground_state": {"method": "r²SCAN", "program": "dft", "energy_above_hull_meV_per_atom": 89, "magnetic_order": "antiferromagnetic"}, "notes_on_the_results": {"notes": ["In this calculation it is a metal.", "All of one atom's couplings add up to: Co1 +133, Co2 +50.4 meV. In such a sum each counts as positive where it favours this order. The model fades them out between 12 and 24 Å, and each sum is of the faded ones, though the chief couplings are given whole. In the model, parallel spins lie 33 meV per spin above this order, with the structure held.", "Cooled in UppASD, the model ends in a spiral or canted state, 1.2 meV per spin below this order. That gain is 2.5% of the cooled state's energy. In that state the Co1–Co2 pairs at 4.07 Å that are opposed in this order have a mean cosine of −0.51, and the Co2–Co2 pairs at 4.15 Å that are parallel in this order have a mean cosine of −0.46.", "In a classical Monte Carlo (UppASD) the cooled state orders at 325 K, against 479 K in mean field. Since that state isn't the collinear order that was calculated, neither of its temperatures is given as a value. Couplings from small turns may not hold so far from the calculated order, so they suggest only that turning some spins would lower it. Moments this small change their size as they turn, which the model leaves out, so the temperatures may be wrong by a factor of two or more.", "The response is on a k-mesh of 784 points, with a smearing of 0.1 eV.", "A metal's distant couplings converge slowly. In our test on 142 metals of up to 16 atoms, by the force theorem, a k-mesh 1.5 times as fine, with the couplings faded out by 36 Å, changed the mean-field temperature by a median 1%. It changed those stiffnesses and magnon speeds that we would give as values by a median 3%, and one in ten by over 14%, and it reversed the order's stability against small turns in 9 of the metals.", "The remaining notes are on the crystal's structure and ground state.", "The crystal's relaxation moved far from the starting structure."]}, "run_times": {"this_property": ["r²SCAN single point (10 atoms, 128 k-points, spin-polarised, light settings): 22 s on 4 vCPUs (Intel Xeon).", "r²SCAN single point with exchange couplings (10 atoms, 784 k-points, spin-polarised): 31 min on 8 vCPUs (Intel Xeon).", "UppASD, classical Heisenberg Monte Carlo temperature scan with the model's ground state (4 spins and 3,761 couplings per cell, supercells of some thousands of spins): 12 min on 4 vCPUs (AMD EPYC).", "Together these used 5.0 vCPU-hours."]}}